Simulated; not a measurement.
{"formula": "CaIrGeSi2", "space_group": "I4mm", "property": "plasma frequency and Fermi velocity", "method": {"name": "r²SCAN", "program": "The DFT code and BoltzTraP2 26.3.1", "known_error": "In our tests on 28 metals, its plasma frequencies missed the measured ones by 13% in the median and were mostly too high, most of all in the magnets Fe and FeSn, at 1.7 and 2.6 times the measured."}, "notes": ["BoltzTraP2 interpolated the bands from 210 irreducible k-points. The sums over the Fermi surface are at 300 K, without spin–orbit coupling. The plasma frequency is Drude's, unscreened. All electrons are taken to have one mean free path λ, which isn't calculated. Correlations that make electrons heavier are left out."], "structure": {"cell": {"a": 4.221, "c": 10.082}, "sites": [["Ca", "2a", 0, 0, 0], ["Ir", "2a", 0, 0, 0.3452], ["Ge", "2a", 0, 0, 0.5864], ["Si", "4b", 0, 0.5, 0.2415]], "relaxed_in": "r²SCAN", "starting_structure": "a calculated one from the Open Quantum Materials Database"}, "values": {"plasma_frequency_eV": 4.24, "rms_fermi_velocity_1e5_m_per_s": 5.98, "resistivity_times_mean_free_path_1e-16_ohm_m2": 17.2, "lowest_plasma_frequency_eV": 4.04, "highest_plasma_frequency_eV": 4.62, "resistivity_times_mean_free_path_along_best_axis_1e-16_ohm_m2": 14.9, "resistivity_times_mean_free_path_along_worst_axis_1e-16_ohm_m2": 18.7}, "ground_state": {"method": "r²SCAN", "program": "dft", "energy_above_hull_meV_per_atom": 68, "magnetic_order": "none"}, "notes_on_the_results": {"notes": ["The plasma frequency is 4.04 eV in the ab plane and 4.62 along c, with a root mean square of 4.24. On their own k-mesh, these sums have 0.35 states per eV and atom at the Fermi level.", "The resistivity times λ is 18.7 × 10⁻¹⁶ Ω m² in the ab plane and 14.9 along c, with a harmonic mean of 17.2."]}, "run_times": {"this_property": ["r²SCAN single point with band energies, 3 runs (5 atoms, 512 k-points): from 11 s (bands at 89 k-points) to 21 s (bands at 320 k-points) on 4 vCPUs (AMD EPYC), summing to 49 s.", "BoltzTraP2, band interpolation and Boltzmann transport, 2 runs (5 atoms, 4 bands): 6 s (89 irreducible k-points) and 7 s (210 irreducible k-points) on 4 vCPUs (Intel Xeon).", "Together these used 4.1 vCPU-minutes."]}}